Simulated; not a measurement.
{"formula": "K2AcNpTe4", "space_group": "P2/m", "property": "refractive index and optical absorption", "method": {"name": "r²SCAN+rVV10 by independent particles, moved to HSE06's gap, without excitons, local fields, phonons or spin–orbit coupling", "program": "dft", "known_error": "We have no test on magnets, and in our tests on 54 other crystals with direct gaps over 1.2 eV, it missed the refractive index measured below the gap by 3% on average."}, "notes": ["In a magnet one shift for all transitions is crude, and those within an ion's own shell, which colour many such crystals, are missing. With Np, spin–orbit coupling could lower the edge by anything from almost nothing to about 1.2 eV, and no value from this spectrum is corrected for that. If p, d or f levels of Np and Te form a band edge, spin–orbit coupling mixes them, which can brighten a weak or forbidden transition, though not one that parity forbids, and can shrink the spread between polarisations. r²SCAN+rVV10 misplaces the f levels of Np, so the transitions from or to them are unreliable.", "Spin–orbit coupling, which is left out, splits a partly filled f shell, and may change the gap and this spectrum markedly.", "The onsets share the error of HSE06's gap. We have no test on such magnets, and in our tests on four magnetic dioxides of actinides HSE06 missed the measured gap by 0.3 eV on average.", "The remaining notes are on the crystal's structure and ground state.", "A partly filled 5f shell has several states in r²SCAN, and a calculation can end in one that is up to 0.1 eV per atom above the lowest, with another gap and another ranking of the magnetic orders.", "The ground state's moments on neptunium are the spins alone, without the orbital moments that spin–orbit coupling brings. The real moments on neptunium, and their order, may be quite different, or they may vanish.", "With moments on an open 5f shell, the gap in r²SCAN+rVV10 was typically one to two thirds of HSE06's in our tests, both without spin–orbit coupling, which may narrow them.", "With spin–orbit coupling a gap in r²SCAN+rVV10 is usually too narrow, so it needn't be nearer the real one than the gap without.", "r²SCAN+rVV10 can choose the wrong magnetic order, or give one to a crystal that really has none."], "caution": "Some of these results are doubtful; see the notes after them.", "values": {"refractive_index_at_long_wavelengths": 2.4, "electronic_permittivity": 5.75, "refractive_index_at_589_nm": 2.67, "refractive_index_at_589_nm_by_polarisation": {"perpendicular to the ab plane": 2.45, "along b": 2.73, "along a": 2.83}, "birefringence_at_long_wavelengths": 0.196, "birefringence_at_589_nm": 0.377, "abbe_number": null, "onset_of_direct_absorption_at_1_per_μm_eV": 2.32, "onset_above_band_gap_eV": 0.34, "onset_of_direct_absorption_at_10_per_μm_eV": 2.63, "direct_absorption_at_589_nm_per_μm": 0.55, "efficiency_of_an_ideal_solar_cell_0.5_μm_thick_by_direct_absorption_percent": 17.0}, "structure": {"cell": {"a": 8.164, "b": 4.697, "c": 8.538, "beta": 108.43}, "sites": [["K", "1a", 0, 0, 0], ["K", "1e", 0.5, 0.5, 0], ["Ac", "1f", 0, 0.5, 0.5], ["Np", "1g", 0.5, 0, 0.5], ["Te", "2m", 0.2527, 0, 0.7252], ["Te", "2n", 0.2704, 0.5, 0.2809]], "relaxed_in": "r²SCAN+rVV10", "starting_structure": "a calculated one from the Alexandria database"}, "ground_state": {"method": "r²SCAN+rVV10", "program": "dft", "energy_above_hull_meV_per_atom": 0, "magnetic_order": "antiferromagnetic"}, "notes_on_the_results": {"notes": ["Every transition is moved up by 0.68 eV, which makes the least direct gap 1.97 eV, as in HSE06. That is also its band gap.", "The transition across r²SCAN+rVV10's least direct gap is weak: its Kane energy 2|p|²/m is 0.11 eV, as a mean over polarisations. The first transition at that point whose mean Kane energy is 1 eV or more lies 1.24 eV higher.", "Direct absorption that is under 1 per μm, but can still matter in a thick piece, begins at the least direct gap of 1.97 eV.", "Some polarisation reaches 1 per μm at 2.01 eV, and at 2.39 eV all of them do, a spread of 0.38 eV. The first polarisation lies at 44° from a and the last along c, 65° apart.", "Up to 9 eV, the mean ε₂, smoothed by 0.1 eV, has peaks of 2.3 at 2.7 eV, 5.5 at 4.3 eV and 9.2 at 6.4 eV.", "Light of 589 nm lies above the direct gap, so the index there is the real part of a complex one, which we haven't tested and which can change fast with the wavelength. The mean index rises by 0.2869 from 656 to 486 nm, for an Abbe number of 5.8, which doesn't count, since the crystal absorbs at or near those wavelengths.", "Sunlight (AM1.5G) offers 15.2 mA/cm² above the band gap of 1.97 eV, of which a film 500 nm thick on a mirror, with no reflection at its front, absorbs 11.1. With only the radiative loss of a perfect absorber with that gap, a film's efficiency would be 17.0%."]}, "run_times": {"this_property": ["HSE06 single point with band energies, 2 runs (16 atoms, 6 k-points, bands at 2 k-points, spin-polarised): 7.7 to 11 min each on 32 vCPUs.", "PBEsol+U single point, with its SCF unconverged (16 atoms, 6 k-points, spin-polarised): 2.0 min on 4 vCPUs (Intel Xeon).", "PBEsol+U single point, 2 runs (16 atoms, 6 k-points, spin-polarised): 26 s to 5.0 min each on 4 vCPUs (Intel Xeon).", "PBEsol+U search for the lowest filling of the orbitals (16 atoms, 6 k-points, spin-polarised, light settings): 4.8 min on 4 vCPUs (Intel Xeon).", "r²SCAN+rVV10 single point with independent-particle optics, 2 runs (16 atoms, 72 k-points, spin-polarised): 4.5 min (1 k-point for the optics, 76 empty bands) and 47 min (152 empty bands, k·p interpolation between the k-points) on 16 vCPUs (Intel Xeon).", "Together these used 25 vCPU-hours."]}}